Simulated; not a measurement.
{"formula": "Rb3NaMn2Br8", "space_group": "P-3m1", "property": "magnetocrystalline anisotropy and orbital moments", "method": {"name": "r²SCAN with spin–orbit coupling, in the projected form, by second variation", "program": "dft", "known_error": "On insulators with first-row d³ or high-spin d⁵ ions in our tests, it missed the measured anisotropy by up to 0.35 meV per magnetic atom. On eight of those in the DFT code, second variation missed by up to 0.13 meV, which was half of that crystal's measured value, and gave the wrong sign for one with a tiny anisotropy. r²SCAN has no unique form for spins that can tilt. On 60 random magnets with small cells, in the DFT code but with older PAW data and coarser k-meshes, the spin–orbit part in its multicollinear form, which we trust less, differed from the projected form's by a median of 21%, and had the other sign for 6. In the projected form, second variation came within 10% of self-consistent runs for 56 of the 58 of those that had both."}, "notes": ["The anisotropy is for 0 K, and includes the dipolar energy. We haven't tested the orbital moments against measurements.", "An element's sites are numbered as they come in the structure.", "The remaining notes are on the crystal's structure and ground state.", "In our tests on five chlorides and bromides, the gap in r²SCAN with a U was up to 1.5 eV too narrow.", "r²SCAN+U+rVV10 can choose the wrong magnetic order, or give one to a crystal that really has none."], "values": {"anisotropy_constant_MJ_per_m3": -0.12, "anisotropy_energy_meV_per_magnetic_atom": -0.19, "easy_plane_at_right_angles_to": "[−0.02 −0.03 1]", "direction_is_clear_of_the_known_error": false, "orbital_moments_μB": {"spins along [−0.02 −0.03 1]": {"Mn": 0.009, "Br1": 0.003}, "spins along a": {"Mn": 0.015, "Br1": 0.002}}}, "structure": {"cell": {"a": 7.639, "c": 9.653}, "sites": [["Rb", "1a", 0, 0, 0], ["Rb", "2d", "1/3", "2/3", 0.3953], ["Na", "1b", 0, 0, 0.5], ["Mn", "2d", "1/3", "2/3", 0.8063], ["Br", "2d", "1/3", "2/3", 0.0587], ["Br", "6i", 0.1639, 0.8361, 0.6896]], "relaxed_in": "r²SCAN+U+rVV10 (U = 1.7 eV on Mn)", "starting_structure": "a calculated one from the Alexandria database"}, "ground_state": {"method": "r²SCAN+U+rVV10", "program": "dft", "energy_above_hull_meV_per_atom": 60, "magnetic_order": "antiferromagnetic"}, "notes_on_the_results": {"notes": ["In the calculated order, spins are opposed in 2/3 of the Mn–Mn pairs at 5.78 Å and in 2/3 at 7.38 Å. The real crystal's pattern can be another.", "Spin–orbit coupling is added to the collinear state by second variation. In r²SCAN the spin moments within atomic spheres are Mn ±4.31, Br1 ±0.04, Br2 ±0.04 μB. This calculation leaves out the U, so its moments and gap differ from the ground state's. Without spin–orbit coupling, and on a rough k-mesh, the gap is about 3.7 eV.", "The spins come out lying in the plane at right angles to [−0.02 −0.03 1]. Along [−0.02 −0.03 1] they cost 0.186 meV per magnetic atom more, so K = −0.122 MJ/m³. In our tests on insulators semilocal functionals have missed by as much as this K, so which direction is easiest is in some doubt. The order has less symmetry than the crystal, and this is for the domain whose spins are reversed by the shortest step along [110] and kept by that along a.", "In meV per magnetic atom, the energy along a less that along [−0.02 −0.03 1] is made of −0.189 from spin–orbit coupling in second variation and +0.003 from the dipolar fields between the atoms (without a sample's shape). Half the change in each element's spin–orbit energy is Rb +0.001, Na +0.000, Mn −0.123, Br −0.065. That splits what two elements cause together equally between them, and would add up to the first part if second order were exact.", "Orbital moments are means over a site's atoms, projected on orthogonalised (Löwdin) atomic orbitals, in second variation, and positive where parallel to the atom's spin.", "The dipolar part is summed over the spin density of the run without spin–orbit coupling. It leaves out each atom's field on itself, taking an atom to be all the points that lie nearest to it. With touching spheres as the atoms, it would be −0.002 meV per magnetic atom, in place of +0.003.", "In its projected form, r²SCAN sees the spin density only along the direction that is being tested, so a tilt of the spins away from that direction has no exchange field.", "The finest k-mesh has 96 points, with a smearing of 0.05 eV. The directions are compared by their free energies at that smearing. The PAW data and the cutoff, of 528 eV, are the defaults of the DFT code."]}, "run_times": {"this_property": ["r²SCAN single point (28 atoms, 12 k-points, spin-polarised): 14 s on 8 vCPUs (Intel Xeon).", "NumPy and SciPy, dipolar sum over the spin density: 22 s on 8 vCPUs (Intel Xeon).", "r²SCAN single point with force-theorem magnetic anisotropy, continued from the converged state, 2 runs (28 atoms, 12 k-points, spin-polarised): 52 s and 2.5 min (96-point k-mesh for the non-self-consistent bands) on 8 vCPUs (Intel Xeon).", "Together these used 32 vCPU-minutes."]}}